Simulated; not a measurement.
{"formula": "Bi2MgTiO6", "space_group": "P1", "property": "orbital make-up of the electronic states", "method": {"name": "r²SCAN, with Löwdin's projections of the states", "program": "our DFT code", "known_error": "In our tests on 61 crystals, our DFT code and VASP agreed within 0.05 eV on a centre and 1 point on a share nine times in ten, but another choice of orbitals often changes a share by 10 to 60% of itself, and typically moves a centre by 0.1 eV, or by 0.3 for an early metal's d and 0.7 for a metal's p."}, "notes": ["Our DFT code projects the states on free atoms' orbitals, made orthogonal by Löwdin's method, and our own script averages over energy, so counts and shares are approximate.", "A shell's centre is the mean energy of the middle 80% of its filled states, over all its element's atoms, and its marks are the means around their 10% and 90% points. Its count includes its share of the bonds, so a formally empty shell has one too.", "What a shell has below the lowest energy that is counted, as in the 2s bands of N, O and F, is left out, so its count can be short.", "Energies are from the valence-band top, and states are counted down to −12 eV, or −17 for Bi 6s. A shell may have gaps between its marks, so its centre is a mean and needn't be a level. Weight in a distant band can pull a mark far out, and the centre too.", "The shares of the highest filled and the lowest empty state are means over any states that are degenerate with them. Those within 0.3 eV can differ, since a flatter band nearby can outweigh that state.", "The rest of the states lies in shells that aren't named, such as most elements' outer s, or in no orbital, as between the atoms. Most metals' empty p shells aren't projected on, so their neighbours' counts and shares take in part of that weight.", "These states are calculated without spin–orbit coupling, which would split Bi 6p.", "The remaining notes are on the crystal's structure and ground state.", "With spin–orbit coupling a gap in r²SCAN is usually too narrow, so it needn't be nearer the real one than the gap without."], "values": {"filled_shells": {"Bi 6s": {"electrons_per_atom": 1.7, "centre_eV": -8.18, "lower_mark_eV": -9.6, "upper_mark_eV": -1.2}, "Bi 6p": {"electrons_per_atom": 1.4, "centre_eV": -3.39, "lower_mark_eV": -4.7, "upper_mark_eV": -1.1}, "Ti 3d": {"electrons_per_atom": 2.0, "centre_eV": -3.03, "lower_mark_eV": -4.6, "upper_mark_eV": -1.4}, "O 2p": {"electrons_per_atom": 5.0, "centre_eV": -2.35, "lower_mark_eV": -4.5, "upper_mark_eV": -0.7}}, "shares_within_0.3_eV_of_the_valence_band_top_percent": {"O 2p": 78, "Bi 6s": 12, "Bi 6p": 7, "Ti 3d": 2, "the rest": 2}, "shares_within_0.3_eV_of_the_conduction_band_bottom_percent": {"Bi 6p": 69, "O 2p": 8, "Ti 3d": 4, "Bi 6s": 1, "the rest": 17}, "shares_of_the_highest_filled_state_percent": {"O 2p": 70, "Bi 6s": 16, "Bi 6p": 11, "Ti 3d": 2, "the rest": 1}, "shares_of_the_lowest_empty_state_percent": {"Bi 6p": 72, "O 2p": 6, "Ti 3d": 3, "Bi 6s": 1, "the rest": 18}}, "structure": {"cell": {"a": 5.42, "b": 5.426, "c": 5.935, "alpha": 62.75, "beta": 64.53, "gamma": 88.65}, "sites": [["Bi", "1a", 0, 0, 0], ["Bi", "1a", 0.4697, 0.5579, -0.0047], ["Mg", "1a", 0.3232, 0.8434, 0.4232], ["Ti", "1a", 0.8179, 0.3208, 0.409], ["O", "1a", 0.1292, 0.644, 0.3057], ["O", "1a", 0.144, 0.1694, 0.2811], ["O", "1a", 0.1557, 0.6868, 0.8373], ["O", "1a", 0.6428, 0.646, 0.3012], ["O", "1a", 0.6451, 0.1497, 0.2929], ["O", "1a", 0.6525, 0.1139, 0.7907]], "relaxed_in": "r²SCAN", "starting_structure": "a calculated one from the Alexandria database"}, "ground_state": {"method": "r²SCAN", "program": "our DFT code", "energy_above_hull_meV_per_atom": 25, "magnetic_order": "none"}, "notes_on_the_results": {"notes": ["The remaining notes are on the crystal's structure and ground state.", "Another structure of this formula, one from the Materials Project in space group R3, lies 11 meV per atom below the crystal.", "Without spin–orbit coupling, a wide gap in r²SCAN of an oxide of Bi is typically within about 10% of the measured edge of absorption."]}, "run_times": {"this_property": ["Our DFT code, r²SCAN single point with density of states (10 atoms, 6×6×6 k-mesh, 12×12×12 k-mesh for the density of states): 63 s on 16 vCPUs (AMD EPYC)."]}}